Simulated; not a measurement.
{"formula": "BaMn2Ga9", "space_group": "P6/mmm", "property": "Bader charges", "method": {"name": "r²SCAN, with Bader's analysis of the density", "program": "our DFT code", "known_error": "In our tests on over 100 crystals, our DFT code's and VASP's mean charges of an element differed by 0.01 e in the median, and by about 0.3 e at most, in perchlorates, where our DFT code's match a calculation with all the electrons."}, "notes": ["Sites are numbered by element in the order of the structure's list, and are given only where an element's atoms differ by 0.05 e or more.", "A Bader charge is not an oxidation state: in a salt it's usually smaller, and in an alloy it also counts how the atoms share the space.", "Our own script averages the atoms' charges, and gives any maximum of the density on a bond between two like atoms of a non-metal or metalloid to those atoms.", "Electrons between the atoms, as in an electride, count as an atom's unless the density has a maximum there.", "The remaining notes are on the crystal's structure and ground state.", "r²SCAN can give a metal moments that are too large, or that the real one lacks, and can choose the wrong order."], "structure": {"cell": {"a": 8.14, "c": 3.932}, "sites": [["Ba", "1a", 0, 0, 0], ["Mn", "2c", "1/3", "2/3", 0], ["Ga", "3f", 0.5, 0, 0], ["Ga", "6m", 0.2098, 0.4196, 0.5]], "relaxed_in": "r²SCAN", "starting_structure": "a calculated one, made by putting other elements into a structure from the Materials Project or the Crystallography Open Database and relaxing it with the learned potential PET-OMat"}, "values": {"mean_charges_e": {"Ba": 1.25, "Mn": 0.0, "Ga": -0.14}, "charges_of_unlike_sites_e": {"Ga1": -0.1, "Ga2": -0.16}, "mean_basin_volumes_Å3": {"Ba": 27.5, "Mn": 13.0, "Ga": 19.1}}, "ground_state": {"method": "r²SCAN", "program": "our DFT code", "energy_above_hull_meV_per_atom": 86, "magnetic_order": "antiferromagnetic"}, "run_times": {"this_property": ["Our DFT code, r²SCAN single point with Bader charges (12 atoms, 468 k-points, spin-polarised): 61 s on 16 vCPUs (AMD EPYC)."]}}